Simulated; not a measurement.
{"formula": "Ti5Si3", "space_group": "P6_3/mcm", "property": "dilute substitutional solute", "of": {"solute": "Sr"}, "method": {"name": "r²SCAN supercell, relaxed in a fixed cell and corrected for its strain", "program": "dft", "known_error": "In pure non-magnetic metals, plain r²SCAN missed 22 measured heats of solution by 0.13 eV on average and up to 0.5, 32 changes of volume by 0.6 Å³ and up to 3.8, with transition metals' the worst, and 18 bindings with a vacancy by 0.07 eV and up to 0.2, and all three heats at saturation were 0.3 to 0.7 eV too high; no compound was checked."}, "notes": ["One atom of Sr took the place of one of Ti or Si in a supercell of 96 atoms that repeats every 10.2 Å, and the atoms were relaxed in the fixed cell. Each of three unlike sites was calculated.", "No site between the atoms was calculated. Each relaxation kept its starting symmetry, so a lower form with less would have been missed. Zero-point motion and the entropy of vibrations are left out.", "An element's sites are numbered in the order in which the structure lists them."], "caution": "Some of these results are doubtful; see the notes after them.", "structure": {"cell": {"a": 7.445, "c": 5.112}, "sites": [["Ti", "4d", "1/3", "2/3", 0], ["Ti", "6g", 0.2506, 0, 0.25], ["Si", "6g", 0.6081, 0, 0.25]], "relaxed_in": "r²SCAN", "starting_structure": "a measured one from the Crystallography Open Database"}, "values": {"replaces": "Ti", "site": ["Ti", "6g", 0.2506, 0, 0.25], "heat_of_solution_from_its_element_eV": 2.83, "chemical_potential_of_the_replaced_atom_for_that_heat_from_its_element_eV": -0.71, "heat_of_solution_at_saturation_eV": 3.05, "change_of_volume_Å3_per_solute_atom": 16.3}, "ground_state": {"method": "r²SCAN", "program": "dft", "energy_above_hull_meV_per_atom": 0, "magnetic_order": "none"}, "notes_on_the_results": {"notes": ["Its heat of solution on Ti2 is 2.83 eV, counted from fcc Sr (space group Fm-3m, ferromagnetic in r²SCAN, unlike the real metal; the moments lower it by about 8 meV per atom). That is for the growth of the host that favours the solute most, with a chemical potential, counted from the element at 0 K, of −0.71 eV for Ti, in equilibrium with solid Ti₅Si₄ from the Materials Project. It would be 4.82 eV on Ti1 and 5.30 eV on Si, in the growth that favours each. At saturation the heat on Ti2 is 3.05 eV, with chemical potentials, counted from the elements at 0 K, of −0.22 eV for Sr and −0.71 eV for Ti, in equilibrium with solid Sr₂Si from the Materials Project and solid Ti₅Si₄ from the Materials Project. The higher that is, the less dissolves.", "Relaxing moves the nearest atoms: 5 Si by 0.02 to 0.21 Å outwards. By the cell's stress and the host's bulk modulus, each atom of Sr would swell the crystal by 16.3 Å³, or 107% of a mean atom's volume. For the fixed cell's strain, 0.06 eV has been taken off its energy there. For so large a misfit, larger cells changed the heats by up to 0.2 eV in our tests. No moment was put on the solute."]}, "run_times": {"this_property": ["Choice of a supercell: 2 s on 16 vCPUs (Intel Xeon).", "r²SCAN single point, 8 runs: from 11 s (16 atoms, 900 k-points) to 5.7 min (96 atoms, 150 k-points) on 16 vCPUs, summing to 22 min.", "r²SCAN single point (96 atoms, 150 k-points, spin-polarised): 10 min on 32 vCPUs (AMD EPYC).", "r²SCAN relaxation in a fixed cell, 7 runs (96 atoms, 3×3×3 k-mesh): from 97 s (4 steps) to 10 min (spin-polarised, 5 steps) on 16 vCPUs, summing to 23 min.", "Together these used 17 vCPU-hours.", "Its runs, timed or not, include those on the perfect crystal, but not any shared ones behind its elements' energies and its competing phases."]}}